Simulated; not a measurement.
{"formula": "SiC", "space_group": "F-43m", "property": "point defect", "of": {"defect": "Ni on Si's site"}, "method": {"name": "r²SCAN supercell at one k-point, searched from several starting structures in PBEsol, corrected for its size, and set against HSE06's band edges, with the energies of the states that are stable or nearly so from a larger supercell of 144 atoms", "program": "VASP 6.6.1, with our DFT code for the band edges and the permittivity, and pydefect 0.10.1 for the correction", "known_error": "Twenty-nine levels of Ti to Cu, nearly all in tetrahedral semiconductors, were 0.2 eV from measured ones on average, but both in gaps of over 3.5 eV were 0.8 too high; formation energies were 0.5 eV off for Schottky and Frenkel pairs, nearly all in halides, and a like calculation of neutral oxygen vacancies was 0.8 eV off; those tests had no larger supercell. This method failed a later check on 3d metals on a host atom's site, though it would have passed without the cases in Ge. It missed 8 of 35 measured levels, and we allowed at most a fifth. With each missed one put at a band edge, it was off by 19% of the gap on average, and a guess of mid-gap by 23%. That leaves out 10 more, which it hadn't been run for. Of the 19 in hosts other than Ge it missed 1, and was off by 10%, against that guess's 24%."}, "notes": ["Where Ni has a partly filled d or f shell, its levels are less sure, since r²SCAN misplaces such a shell.", "The remaining notes are on the crystal's structure and ground state.", "The gap in r²SCAN is typically 20 to 30% too narrow, by our tests."], "caution": "Some of these results are doubtful; see the notes after them.", "values": {"host_band_gap_eV": 2.23, "stable_charges": [2, 1, 0, -1], "transition_levels": [{"charges": "+2/+1", "above_valence_band_eV": 0.47, "below_conduction_band_eV": 1.76}, {"charges": "+1/0", "above_valence_band_eV": 0.91, "below_conduction_band_eV": 1.32}, {"charges": "0/-1", "above_valence_band_eV": 1.35, "below_conduction_band_eV": 0.88}], "formation_energy_with_fermi_level_at_valence_band_top_eV": {"+2": 2.92, "+1": 3.39, "0": 4.3, "-1": 5.65, "-2": 8.43}, "formation_energy_with_fermi_level_in_mid_gap_eV": 4.3, "growth_for_these_energies": {"favours_the_defect": "most", "chemical_potentials_from_elements_at_0_K_eV": {"Ni": -0.49, "Si": -0.6}, "in_equilibrium_with": ["elemental C", "solid Ni₂Si from the Materials Project"]}, "unpaired_electrons": {"+2": 0, "+1": 1, "0": 2, "-1": 3}, "capture_of_a_carrier": {"charge_before": 1, "captures": "electron", "zero_phonon_line_eV": 1.32, "relaxation_energy_eV": 0.27, "mean_phonon_energy_meV": 78, "huang_rhys_factor": 3.4, "classical_barrier_to_nonradiative_capture_eV": 1.03, "emission_peak_if_radiative_eV": 1.05, "emission_width_at_300_K_eV": 0.36}}, "structure": {"cell": {"a": 4.356}, "sites": [["Si", "4a", 0, 0, 0], ["C", "4c", 0.25, 0.25, 0.25]], "relaxed_in": "r²SCAN", "starting_structure": "a measured one from the Crystallography Open Database"}, "ground_state": {"method": "r²SCAN", "program": "our DFT code", "energy_above_hull_meV_per_atom": 0, "magnetic_order": "none"}, "notes_on_the_results": {"notes": ["Charges from +2 to −4 were calculated, in a supercell of 72 atoms whose images lie 9.7 Å apart. There, at one mean-value k-point, away from Γ, VASP relaxed 31 defect structures with PBEsol, and then, with r²SCAN, the best at each charge that the defect held. A relaxation stops, often at its first step in the second functional, once it is predicted to gain under 4 meV more in the first or 8 meV in the second, and that gain is counted. One that runs out of steps may have up to 50 meV left. The size correction (after Kumagai and Oba) uses a static permittivity of 9.8.", "Aligned by the mean electrostatic potential, HSE06's valence-band top lies 0.50 eV below r²SCAN's, and its conduction-band bottom 0.01 eV above r²SCAN's, whose gap is 1.72 eV with the supercell's settings. Unless it is said below, a deep level stays put while those edges move, so its depth changes by that edge's shift.", "With r²SCAN, VASP also relaxed the states that are stable or nearly so in a larger supercell, of 144 atoms whose images lie 12.7 Å apart, and corrected them likewise. That changed their energies by −0.22 eV at +2, −0.04 eV at +1, +0.01 eV at 0 and −0.02 eV at −1. The results include those changes, while the structures, the relaxation that follows a capture and any other state's energy are the first cell's. Counting from the valence-band top, the first cell alone gave (+2/+1) at 0.29 eV; (+1/0) at 0.86 eV; (0/−1) at 1.38 eV. A still larger cell might move (+2/+1) by up to as much again, either way.", "At a charge of −1, with three unpaired electrons and 67% of the atoms' spin on one Ni, it has 4 C at 1.98 Å, where Si had 4 C at 1.89 Å. At a charge of 0, with two unpaired electrons and 67% of the atoms' spin on one Ni, it has 4 C at 1.95 Å, where Si had 4 C at 1.89 Å. At a charge of +1, with one unpaired electron and 60% of the atoms' spin on one Ni, it has 4 C at 1.93 Å, where Si had 4 C at 1.89 Å. At a charge of +2, it has 4 C at 1.90 Å, where Si had 4 C at 1.89 Å.", "At a charge of +1 the defect can capture an electron from the conduction-band bottom, which frees 1.32 eV. The atoms then move, by 0.7 amu^½ Å in mass-weighted distance, and give 0.27 eV to phonons, so the emission peaks at 1.05 eV. Of that relaxation, 0.10 eV is the correction for the cell's size, mostly for the ions' polarisation beyond it. The motion and its forces are only those within the cell. By the forces that set off that motion, the phonons' mean energy is 78 meV, and so the Huang–Rhys factor is 3.4. That makes the band 0.34 eV wide at half its height in the cold, and 0.36 eV at 300 K. The two states' parabolas cross 1.0 eV up, which is the classical barrier to capture without light. Any error in HSE06's gap passes into these energies. Stiff modes rule the phonons' mean energy, so the Huang–Rhys factor is a lower bound. This isn't the light of a transition within Ni's own d or f shells, which wasn't calculated. In our tests in GaN, this method's emission peaks were 0.15 to 0.9 eV too low.", "With the Fermi level at the valence-band top, the formation energy is 12.02 eV at a charge of −3 and 16.11 eV at −4. By these runs those charges are never stable, and in a larger cell the defect may not keep them.", "The level (+2/+1) lies inside r²SCAN's own valence band, and would leave the gap if it moved with that edge to HSE06's. Only the nearest neighbours are listed, so longer bonds may be left out.", "The functionals r²SCAN, HSE06 and DD-RSH-CAM agree that this defect can turn positive (a donor level) or negative (an acceptor level), but not on its charges: in r²SCAN and HSE06 it is stable at a charge of +2, +1, 0 and −1; in DD-RSH-CAM at +1, 0, −1 and −2. A level counts here however deep it is, and needn't dope the crystal. Of the levels that can be compared, (0/−1) differs most: r²SCAN, HSE06 and DD-RSH-CAM put it 61%, 44% and 39% of the way up their gaps, and differ by 22% of the gap. These results aren't independent: each hybrid starts from r²SCAN's structures and spins and tries no other charge, and r²SCAN takes HSE06's band edges.", "Across a series of dopants on Si's site in this crystal, r²SCAN, HSE06 and DD-RSH-CAM mostly agree on the trend of the levels that all three give as values. Among 16 dopants, 63 pairs of those levels have the same charges and lie at least 5% of the gap apart in some functional, and all three put 58 of these pairs in the same order. That leaves out any level that one of them doesn't settle, on which they may agree less. On whether a dopant can turn positive, negative, both or neither anywhere in the gap, they agree for 14 of the 20 whose stable charges all three give."]}, "run_times": {"this_property": ["Our DFT code, r²SCAN single point (2 atoms, 432 k-points): 3 s on 4 vCPUs (AMD EPYC).", "Our DFT code, HSE06 single point with band energies (2 atoms, 432 k-points, bands at 1 k-point): 4 s on 16 vCPUs (AMD EPYC).", "Our DFT code, r²SCAN single point with band energies (2 atoms, 10×10×10 k-mesh, bands at 4 k-points): 3 s on 4 vCPUs (AMD EPYC).", "Our DFT code, r²SCAN DFPT Γ-point phonons, permittivity and Born charges with their ground state (2 atoms, 432 k-points, further k-points of its own for the field's response): 5 s on 4 vCPUs (AMD EPYC).", "pydefect, finite-size charge corrections, 36 runs: 2 to 3 s each on 4 vCPUs (AMD EPYC), summing to 88 s.", "Its runs, timed or not, include those on the perfect crystal, and any on an element, but not those behind its hull of competing phases."]}}